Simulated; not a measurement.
{"formula": "RuInSn2", "space_group": "Cmcm", "property": "orbital make-up of the electronic states", "method": {"name": "r²SCAN, with Löwdin's projections of the states", "program": "our DFT code", "known_error": "In our tests on 61 crystals, our DFT code and VASP agreed within 0.05 eV on a centre and 1 point on a share nine times in ten, but another choice of orbitals often changes a share by 10 to 60% of itself, and typically moves a centre by 0.1 eV, or by 0.3 for an early metal's d and 0.7 for a metal's p."}, "notes": ["Our DFT code projects the states on free atoms' orbitals, made orthogonal by Löwdin's method, and our own script averages over energy, so counts and shares are approximate.", "A shell's centre is the mean energy of the middle 80% of its filled states, over all its element's atoms, and its marks are the means around their 10% and 90% points. Its count includes its share of the bonds, so a formally empty shell has one too.", "Energies are from the Fermi level, and states are counted down to −12 eV, or −17 for In 5s, In 5p, Sn 5s and Sn 5p. A shell may have gaps between its marks, so its centre is a mean and needn't be a level. Weight in a distant band can pull a mark far out, and the centre too.", "Densities of states are of both spins, and are converged to about 5%, except beside narrow peaks and in dips. Those at the Fermi level are averaged over about 0.1 eV, so beside a steep edge they take in its tail.", "The rest of the states lies in shells that aren't named, such as most elements' outer s, or in no orbital, as between the atoms. Most metals' empty p shells aren't projected on, so their neighbours' counts and shares take in part of that weight.", "These states are calculated without spin–orbit coupling, which would split In 5p and Sn 5p.", "The remaining notes are on the crystal's structure and ground state.", "r²SCAN puts grey tin, the reference for Sn, about 0.1 eV per atom too far below white tin, the metal (against the real difference in Mehl et al., arXiv:2010.07168). So a metal's formation energy can be about 0.1 eV too high for each Sn atom, as our fit to measured intermetallics also finds, with a wide scatter. That changes its energy above the hull only where elemental Sn is a competing phase."], "structure": {"cell": {"a": 4.039, "b": 9.761, "c": 8.522}, "sites": [["Ru", "4c", 0, 0.2194, 0.25], ["In", "4c", 0, 0.934, 0.25], ["Sn", "8f", 0, 0.3566, 0.5473]], "relaxed_in": "r²SCAN", "starting_structure": "a calculated one from the Alexandria database"}, "values": {"filled_shells": {"Ru 4d": {"electrons_per_atom": 7.6, "centre_eV": -2.2, "lower_mark_eV": -4.5, "upper_mark_eV": -0.8}, "In 5s": {"electrons_per_atom": 1.3, "centre_eV": -5.17, "lower_mark_eV": -8.6, "upper_mark_eV": -1.5}, "In 5p": {"electrons_per_atom": 1.7, "centre_eV": -4.1, "lower_mark_eV": -9.6, "upper_mark_eV": -1.1}, "Sn 5s": {"electrons_per_atom": 1.3, "centre_eV": -7.59, "lower_mark_eV": -10.5, "upper_mark_eV": -3.2}, "Sn 5p": {"electrons_per_atom": 2.5, "centre_eV": -3.71, "lower_mark_eV": -8.1, "upper_mark_eV": -0.9}}, "states_at_the_fermi_level_per_eV_per_atom": 0.44, "mean_states_per_eV_per_atom_in_ranges_from_the_fermi_level": {"−1.5 to 0 eV": 0.54, "−0.3 to 0 eV": 0.41, "0 to 0.3 eV": 0.41, "0 to 1.5 eV": 0.4}, "shares_at_the_fermi_level_percent": {"Ru 4d": 38, "Sn 5p": 32, "In 5p": 12, "In 5s": 7, "Sn 5s": 6, "the rest": 5}, "states_at_the_fermi_level_per_eV_per_atom_of_its_element": {"Ru 4d": 0.66, "In 5s": 0.12, "In 5p": 0.22, "Sn 5s": 0.048, "Sn 5p": 0.28}}, "ground_state": {"method": "r²SCAN", "program": "our DFT code", "energy_above_hull_meV_per_atom": 74, "magnetic_order": "none"}, "notes_on_the_results": {"notes": ["Within 1.5 eV of the Fermi level the density of states, per eV and atom and averaged over about 0.1 eV, is highest (0.91) at −1.00 eV. It stays above half of that from −1.38 to −0.58 eV. Within 1.5 eV of the Fermi level it is lowest (0.19) at +0.45 eV."]}, "run_times": {"this_property": ["Our DFT code, r²SCAN single point with density of states (8 atoms, 400 k-points, 2,592-point k-mesh for the density of states): 30 s on 16 vCPUs (AMD EPYC)."]}}